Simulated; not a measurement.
{"guest": "Ti", "face": "Rh(111)", "about": "Ti in place of Rh, from the face inwards. That bears on whether it gathers at the face of a growing film of Rh, or is buried in it. The face was cut from the crystal with a = 3.81 Å. In r²SCAN+rVV10 a thinner clean slab has a lower magnetic state, which isn't used.", "method": "Plane-wave PAW DFT in VASP 6.6.1, with its usual datasets at 450 eV. rev-vdW-DF2 made the structures, from the proposals of the learned potential PET-MAD. RPBE, BEEF-vdW and r²SCAN+rVV10 are single points on those, with all lengths scaled to each one's own lattice. The face is an ideal one, in a small cell with no other defect, and energies are electronic unless they say otherwise. The slab is Rh54, 10.9 Å thick with its lowest 18 atoms held, in a cell of 0.56 nm² by 24.5 Å. Its k-mesh is 3×3 for structures and 4×4 shifted for energies, which are extrapolated from a Gaussian smearing of 0.2 eV, and have a dipole correction. The slab's runs have no spin, and each state was tested for a magnet from one start in rev-vdW-DF2. Against rev-vdW-DF2's, lengths are +1.2% in RPBE, +1.2% in BEEF-vdW, -0.3% in r²SCAN+rVV10. The guest is counted from solid Ti, and the atom that it replaces from solid Rh.", "search": "One Rh atom was replaced in each of 3 of its planes. At each site, PET-MAD relaxed 32 starts up to 1.5 Å off the site, and DFT the lowest one or two that stayed within 2.4 Å of it and left the other atoms on theirs. Any structure in which whole planes of the film had slid was set aside, even if lower, since these values are for the unfaulted film. The guest may be lower between the atoms, on top of the face, or where a neighbour has filled the site, none of which is sought here, and nor is any barrier.", "known_errors": ["Our check against measurements, mostly quoted ones, had only lone atoms in pure metals, with no halogen and only two on a lattice site. It added the interstitials' zero-point energies. For the deepest H's energy against the enthalpy of solution in the bulk, in 14 cases (H), rev-vdW-DF2 was off by a mean 0.11 eV (24% of their mean size), and by 21% in the changes between them, which met our mark. The first figure is 42% in RPBE, 52% in BEEF-vdW and 23% in r²SCAN+rVV10. For the face's state against the deepest, beside the enthalpy of segregation, in 15 cases (C, S, Si and H), rev-vdW-DF2 was off by a mean 0.29 eV (23% of their mean size), and by 56% in the changes between them, which missed our mark. The first figure is 25% in RPBE, 25% in BEEF-vdW and 30% in r²SCAN+rVV10. Those on a lattice site were off by 0.70 eV (50%) and 0.75 eV (79%), against measurements that we had marked beforehand as weak.", "In random samples, the differences between a case's states and tops moved by a mean 0.01 eV (1% of their mean size) and at most 0.10 eV, in 174 cases, with two more k-points each way in rev-vdW-DF2. Lone atoms' formation energies then moved by a mean 0.01 eV (1% of their mean size) and at most 0.14 eV, in 171 cases. The Bader charges' grid wasn't tested.", "Our DFT code, a second code with its own datasets, differed on the energies between states and tops by a mean 0.02 eV (1% of their mean size) and at most 0.14 eV, in 122 cases, and in r²SCAN+rVV10 by a mean 0.02 eV (1% of their mean size) and at most 0.15 eV, in 122 cases. It didn't repeat the formation energies.", "On lattice sites, a larger slab moved those differences in rev-vdW-DF2 by a mean 0.11 eV (13% of their mean size) and at most 0.53 eV, in 18 cases, and the formation energies by a mean 0.09 eV (5% of their mean size) and at most 0.59 eV, in 20 cases.", "Between the atoms, a larger slab moved those differences in rev-vdW-DF2 by a mean 0.08 eV (4% of their mean size) and at most 0.37 eV, in 9 cases, and the formation energies by a mean 0.05 eV (4% of their mean size) and at most 0.20 eV, in 9 cases.", "With three times the starts, on the same potential, 1 of 119 states and 1 of 15 tops were new or over 0.05 eV lower."], "sites": [{"site_under_the_outermost_atoms_Å": 0.0, "the_guest_lies": "in the site", "formation_energy_eV": {"rev-vdW-DF2": -2.26, "RPBE": -2.1, "BEEF-vdW": -2.13, "r²SCAN+rVV10": -2.39, "range": "0.29 eV, 13% of their mean size", "signs": "agree"}, "energy_over_that_at_4.3_Å_eV": {"rev-vdW-DF2": 0.13, "RPBE": 0.22, "BEEF-vdW": 0.22, "r²SCAN+rVV10": 0.15, "range": "0.09 eV, 50% of their mean size", "signs": "agree"}, "in_rev-vdW-DF2": {"move_off_the_site_Å": 0.0, "height_over_the_clean_face's_outermost_atoms_Å": 0.0, "nearest_neighbours_Å": {"Rh": [2.63, 2.63, 2.63, 2.67, 2.67, 2.67, 2.67, 2.67, 2.67]}, "bader_charge_e": 1.34, "largest_move_of_a_film_atom_Å": 0.03, "it_and_its_neighbours_Å": "Ti 0.00 0.00 0.00; Rh 1.33 0.77 -2.13; Rh 0.00 -1.53 -2.13; Rh -1.33 0.77 -2.13; Rh 1.34 -2.31 0.01; Rh 2.67 -0.01 0.01; Rh -1.33 2.32 0.01; Rh -1.34 -2.31 0.01; Rh -2.67 -0.01 0.01; Rh 1.33 2.32 0.01"}}, {"site_under_the_outermost_atoms_Å": 2.2, "the_guest_lies": "in the site", "formation_energy_eV": {"rev-vdW-DF2": -2.95, "RPBE": -2.87, "BEEF-vdW": -2.89, "r²SCAN+rVV10": -3.16, "range": "0.29 eV, 10% of their mean size", "signs": "agree"}, "energy_over_that_at_4.3_Å_eV": {"rev-vdW-DF2": -0.56, "RPBE": -0.55, "BEEF-vdW": -0.54, "r²SCAN+rVV10": -0.62, "range": "0.08 eV, 14% of their mean size", "signs": "agree"}, "in_rev-vdW-DF2": {"move_off_the_site_Å": 0.08, "height_over_the_clean_face's_outermost_atoms_Å": -2.08, "nearest_neighbours_Å": {"Rh": [2.6, 2.6, 2.6, 2.66, 2.66, 2.66, 2.66, 2.66, 2.66, 2.74, 2.74, 2.74]}, "bader_charge_e": 1.41, "largest_move_of_a_film_atom_Å": 0.04, "it_and_its_neighbours_Å": "Ti 0.00 0.00 -2.08; Rh 1.33 -0.77 0.01; Rh -1.33 -0.77 0.01; Rh 0.00 1.54 0.01; Rh -1.33 -2.30 -2.16; Rh -2.66 0.00 -2.16; Rh -1.33 2.30 -2.16; Rh 1.33 -2.30 -2.16; Rh 1.33 2.30 -2.16; Rh 2.66 0.00 -2.16; Rh 0.00 -1.55 -4.34; Rh -1.34 0.77 -4.34; Rh 1.34 0.77 -4.34"}}, {"site_under_the_outermost_atoms_Å": 4.3, "the_guest_lies": "in the site", "formation_energy_eV": {"rev-vdW-DF2": -2.39, "RPBE": -2.32, "BEEF-vdW": -2.35, "r²SCAN+rVV10": -2.54, "range": "0.22 eV, 9% of their mean size", "signs": "agree"}, "in_rev-vdW-DF2": {"move_off_the_site_Å": 0.01, "height_over_the_clean_face's_outermost_atoms_Å": -4.33, "nearest_neighbours_Å": {"Rh": [2.66, 2.66, 2.66, 2.66, 2.66, 2.66, 2.68, 2.68, 2.68, 2.7, 2.7, 2.7]}, "bader_charge_e": 1.4, "largest_move_of_a_film_atom_Å": 0.04, "it_and_its_neighbours_Å": "Ti 0.00 0.00 -4.33; Rh 1.33 -2.30 -4.33; Rh 2.66 0.00 -4.33; Rh -1.33 -2.30 -4.33; Rh 1.33 2.31 -4.33; Rh -1.33 2.31 -4.33; Rh -2.66 0.00 -4.33; Rh 1.33 -0.77 -2.14; Rh 0.00 1.54 -2.14; Rh -1.33 -0.77 -2.14; Rh 0.00 -1.55 -6.54; Rh 1.34 0.77 -6.54; Rh -1.34 0.77 -6.54"}}], "run_times": ["rev-vdW-DF2 single points on a crystal at several volumes in VASP, 2 runs (1 to 2 atoms): 361 to 539 s each on 16 vCPUs (AMD EPYC).", "RPBE single points on a crystal at several volumes in VASP, 2 runs (1 to 2 atoms): 28 to 63 s each on 16 vCPUs (AMD EPYC, Intel Xeon).", "BEEF-vdW single points on a crystal at several volumes in VASP, 2 runs (1 to 2 atoms): 242 to 542 s each on 16 vCPUs (AMD EPYC, Intel Xeon).", "r²SCAN+rVV10 single points on a crystal at several volumes in VASP, 2 runs (1 to 2 atoms): 82 to 160 s each on 16 vCPUs (AMD EPYC).", "a search with the learned potential PET-MAD, 4 runs (54 atoms): 37 to 54 s each on 16 vCPUs (AMD EPYC, Intel Xeon).", "rev-vdW-DF2 relaxation of a slab in VASP, with the learned potential PET-MAD choosing the steps, 5 runs (54 atoms): 1,055 to 1,454 s each on 16 vCPUs (AMD EPYC, Intel Xeon).", "rev-vdW-DF2 single point on a slab in VASP, with Bader's charges by critic2, 4 runs (54 atoms): 630 to 1,159 s each on 16 vCPUs (AMD EPYC, Intel Xeon).", "RPBE, BEEF-vdW and r²SCAN+rVV10 single points on a slab in VASP, 4 runs (54 atoms): 2,144 to 4,930 s each on 16 vCPUs (AMD EPYC).", "rev-vdW-DF2 test for spin in VASP, 4 runs (54 atoms): 2,850 to 7,492 s each on 16 vCPUs (AMD EPYC)."]}